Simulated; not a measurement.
{"what": "Decomposition of WCl3 in the gas", "formula": "WCl3", "about": "The first step by which one uncharged molecule falls into two, in the gas, which competes with atomic layer deposition. Routes of several steps, chains of radicals, reactions between molecules and those on surfaces weren't searched, and any of them can be far faster. The molecule is a precursor, a co-reactant or a possible by-product of a cycle that deposits a conductor, and may never have been made. Formulas show which atoms are joined, and no multiple bonds.", "method": {"program": "The DFT code, in Gaussian basis sets, with all electrons and scalar relativity (X2C), but for the values that are marked as in plane waves.", "search": "The learned potential OrbMol-v2 searched each species' shapes, conformers and spins. It also ranked the breaking of every bond outside a ring, and the usual eliminations, in which an atom or group moves through a ring of up to six to another that then leaves. It sought the saddles of up to six with low products. DFT followed the loss of each ligand from a metal, and what the potential found likeliest of the rest. Retro-ene steps, those that break two bonds of a ring, and most within one alkyl group weren't searched.", "structures": "The lowest few forms of each low spin, and the saddles, were relaxed in PBE0-D3(BJ), which also gave the harmonic vibrations. That used x2c-TZVPPall on C and H, and the energies' basis on other atoms.", "energies": "Single points on those structures, each with a search for lower electronic states, in x2c-TZVPPall (quadruple zeta from K on) with added diffuse functions, and with no counterpoise correction. Open shells are unrestricted, and so is a singlet where that lowers it. Each species has the spin that is lowest in ωB97M-V, which is the main method, and a saddle has the molecule's. ωB97M(2) is a double hybrid, which can fail badly for a partly filled d shell.", "CCSD(T)": "On restricted Hartree–Fock orbitals, in x2c-TZVPPall, plus MP2's change on going to x2c-QZVPPall with added diffuse functions. Hf to Hg instead have cc-pwCVTZ-PP and cc-pwCVQZ-PP, with core potentials. The valence is correlated, with any shells just under it. It isn't extrapolated to a complete basis.", "plane_waves": "Four functionals that are used on metals' surfaces are shown for comparison, and enter no rate. They are PAW single points on the same structures and spins, with 10 Å or more between periodic images, and cutoffs centred on 510 or 570 eV. RPBE has no dispersion, and optB88-vdW is close kin to rev-vdW-DF2, so their agreement shows little.", "thermal_terms": "An ideal gas of rigid rotors with unscaled harmonic vibrations, in one conformer. The entropy of modes under about 100 cm⁻¹ is damped by Grimme's formula. All the methods share these terms, and the spin–orbit shift.", "charges_and_bond_orders": "Intrinsic charges come from the DFT code's own form of intrinsic atomic orbitals, and bond orders are Wiberg–Mayer indices in similar orbitals.", "rates": "A channel with a saddle has transition-state theory's rate, with no tunnelling. One without is a rough ceiling, as no path was calculated: the equilibrium constant, times the rate at which its products would rejoin at every collision of hard spheres 5 Å across. That ceiling and kT/h cap every channel. A barrier to rejoining, a change of spin or the need to line up can make the real rate lower by powers of ten. Each is then slowed to 100 Pa of N2 by Lindemann and Hinshelwood's formula, with strong collisions and harmonic states. They're forward rates alone, and an error of 10 kJ/mol changes one 8-fold at 300 °C. The shared entropies' error can be tenfold too, and isn't in the spread."}, "check_against_measurements": "On 30 measured transition metals' bond enthalpies (nearly all to F, Cl or methyl, and none of them to Zr or Hf), ωB97M-V is off by a mean of 18 kJ/mol (4.8%), and passes the marks that were set beforehand. Against 5 measured rates of silanes' and aluminium alkyls' eliminations at high pressure, the rates were off by a mean factor of 18.1 in ωB97M-V, 19.8 in PBE0-D3(BJ) and 86.0 in r²SCAN-D4. As free-energy barriers, in ωB97M-V, 8 differences between them of over 0.2 eV (0.68 on average) were 29% off, and 100% had the right sign. So ωB97M-V missed our pass mark (tenfold, with differences under 50% off and 85% right in sign). No transition metal's rate was checked, nor the slowing at low pressure.", "searched": {"starts_of_the_molecule": 42, "channels_ranked_by_the_learned_potential": 2, "saddles_sought": 0, "saddles_that_it_found": 0}, "doubts": ["Some of these results are doubtful; see the notes after them."], "channels": [{"reaction": "WCl3 → WCl2 + Cl", "how": "a ligand leaves the metal", "products_less_the_molecule": {"enthalpy_at_298_K_kJ_per_mol": {"ωB97M-V": 429.6, "PBE0-D3(BJ)": 428.2, "r²SCAN-D4": 435.8, "ωB97M(2)": 429.1, "CCSD(T)": 420.5}, "agreement": "They agree on its sign, and span 15 kJ/mol, or 4% of ωB97M-V's.", "the_same_in_plane_waves": {"rev-vdW-DF2": 444.1, "r²SCAN+rVV10": 437.2, "optB88-vdW": 438.8, "RPBE": 413.6}, "spin–orbit_shift_within_those_kJ_per_mol (self-consistent two-component PBE0's)": -5.4, "PBE0-D3(BJ)_entropy_at_298_K_and_1_bar_J_per_mol_K": 135}, "ceiling_on_the_forward_rate_at_300_°C": {"log10_per_s_in_100_Pa_of_N2": {"ωB97M-V": -25.2, "PBE0-D3(BJ)": -25.0, "r²SCAN-D4": -25.7, "ωB97M(2)": -25.1, "CCSD(T)": -24.4}, "in_ωB97M-V": {"at_high_pressure": {"log10_per_s": -22.2, "Arrhenius_energy_kJ_per_mol": 429, "log10_of_the_prefactor_per_s": 16.9}, "log10_of_the_share_of_10_Pa_of_this_reactant_that_this_step_alone_would_split_at_equilibrium": -14.0}}}], "these_channels_together": {"conditions": "10 Pa of the vapour in 100 Pa of N2. In ωB97M-V at 300 °C the fastest is WCl3 → WCl2 + Cl, which has only a ceiling. It's for single molecules, with no oligomer counted.", "fastest_of_them_at_300_°C": "the same in every method", "log10_of_the_ceiling_on_the_forward_rate_per_s": {"100 °C": {"ωB97M-V": -45.4, "PBE0-D3(BJ)": -45.2, "r²SCAN-D4": -46.2, "ωB97M(2)": -45.3, "CCSD(T)": -44.2}, "200 °C": {"ωB97M-V": -33.1, "PBE0-D3(BJ)": -33.0, "r²SCAN-D4": -33.7, "ωB97M(2)": -33.0, "CCSD(T)": -32.2}, "300 °C": {"ωB97M-V": -25.2, "PBE0-D3(BJ)": -25.0, "r²SCAN-D4": -25.7, "ωB97M(2)": -25.1, "CCSD(T)": -24.4}, "400 °C": {"ωB97M-V": -19.7, "PBE0-D3(BJ)": -19.5, "r²SCAN-D4": -20.1, "ωB97M(2)": -19.6, "CCSD(T)": -19.0}}, "spread_across_methods_in_powers_of_ten": {"100 °C": 2.0, "200 °C": 1.6, "300 °C": 1.3, "400 °C": 1.1}, "°C_at_which_the_ceiling_on_the_forward_rate_reaches_0.01_per_s": {"ωB97M-V": "over 800", "PBE0-D3(BJ)": "over 800", "r²SCAN-D4": "over 800", "ωB97M(2)": "over 800", "CCSD(T)": "over 800"}, "°C_at_which_WCl3 → WCl2 + Cl_alone_would_split_1%_of_10_Pa_of_its_reactant_at_equilibrium": {"ωB97M-V": "over 800", "PBE0-D3(BJ)": "over 800", "r²SCAN-D4": "over 800", "ωB97M(2)": "over 800", "CCSD(T)": "over 800"}}, "species": [{"species": "WCl3", "spin_in_ωB97M-V": "quartet", "spins_relaxed_in_DFT": ["doublet", "quartet"], "other_low_spins'_electronic_energies_over_it_kJ_per_mol": {"broken-symmetry doublet": {"ωB97M-V": 47.3, "PBE0-D3(BJ)": 56.1, "r²SCAN-D4": 40.6, "ωB97M(2)": 50.1}}, "in_PBE0-D3(BJ)": {"ligands": [{"ligand": "Cl", "count": 3, "distances_Å": {"W–Cl": [2.238]}, "summed_bond_order": 1.0, "intrinsic_charge_e": -0.32}], "centre's_charge_e": {"intrinsic": 0.95, "Bader": 1.61}, "dipole_moment_D": 0.0, "highest_filled_level_eV": -6.62, "orbital_gap_eV": 3.74, "zero_point_energy_kJ_per_mol": 9.0, "entropy_at_298_K_J_per_mol_K": 349, "atoms_Å": "W 0.000 0.000 0.000; Cl 0.427 1.084 1.910; Cl -1.957 0.301 -1.043; Cl 1.529 -1.385 -0.867"}}, {"species": "WCl2", "spin_in_ωB97M-V": "quintet", "spins_relaxed_in_DFT": ["singlet", "triplet", "quintet"], "other_low_spins'_electronic_energies_over_it_kJ_per_mol": {"triplet": {"ωB97M-V": 7.2, "PBE0-D3(BJ)": 47.4, "r²SCAN-D4": 54.5, "ωB97M(2)": 9.5}, "broken-symmetry singlet": {"ωB97M-V": 41.3, "PBE0-D3(BJ)": 70.7, "r²SCAN-D4": 48.7, "ωB97M(2)": 45.5}}, "in_PBE0-D3(BJ)": {"ligands": [{"ligand": "Cl", "count": 2, "distances_Å": {"W–Cl": [2.256]}, "summed_bond_order": 0.96, "intrinsic_charge_e": -0.38}], "centre's_charge_e": {"intrinsic": 0.75, "Bader": 1.17}, "atoms_Å": "W 0.000 0.000 0.000; Cl -1.736 1.358 -0.485; Cl 2.213 -0.250 -0.364"}}, {"species": "Cl", "spin_in_ωB97M-V": "doublet"}], "relaxed_again_in_plane_waves": {"method": "From the same search, relaxed in rev-vdW-DF2 with the spin held, and with vibrations by finite differences. Its entropy is harmonic, at 1 bar, with softer modes raised to 50 cm⁻¹.", "species": [{"species": "WCl3", "in_rev-vdW-DF2": {"spin": "quartet", "entropy_at_298_K_J_per_mol_K": 356, "wavenumbers_cm⁻¹_(imaginary_as_negative)": "74 95 95 385 407 407"}, "other_low_spins'_electronic_energies_over_it_kJ_per_mol": {"doublet": {"rev-vdW-DF2": 39.4, "r²SCAN+rVV10": 38.2, "optB88-vdW": 38.3, "RPBE": 48.5}}}]}, "notes_on_the_results": {"doubts": ["In ωB97M-V the triplet of WCl2 is only 7 kJ/mol higher, which is too little to be sure of its spin."]}, "run_times": ["search over shapes, conformers and spins, with the learned potential OrbMol-v2, 2 runs (3 to 4 atoms): 14 to 31 s each on 4 vCPUs (AMD EPYC, Intel Xeon).", "rev-vdW-DF2 relaxations and vibrations in plane waves, in the DFT code (4 atoms): 1,902 s on 8 vCPUs (AMD EPYC).", "single points in four functionals in plane waves, in the DFT code, 5 runs (1 to 4 atoms): 79 to 276 s each on 8 vCPUs (AMD EPYC).", "PBE0-D3(BJ) relaxations and vibrations, in the DFT code, 3 runs (1 to 4 atoms): 5 to 2,557 s each on 4 vCPUs (AMD EPYC).", "single points in four functionals, with PBE0's charges and bond orders, in the DFT code, 6 runs (1 to 4 atoms): 4 to 292 s each on 4 vCPUs (AMD EPYC).", "survey of the ways to fall apart, with the learned potential OrbMol-v2 (4 atoms): 24 s on 4 vCPUs (AMD EPYC).", "PBE0 single points without and with spin–orbit coupling, in the DFT code, 3 runs (2 to 4 atoms): 3 to 47 s each on 4 vCPUs (AMD EPYC).", "CCSD(T) in a triple-zeta basis, and MP2 in a quadruple-zeta one, in the DFT code, 2 runs (3 to 4 atoms): 56 to 230 s each on 8 vCPUs (AMD EPYC).", "CCSD(T) in a triple-zeta basis, and MP2 in a quadruple-zeta one, in the DFT code (1 atoms): 3 s on 4 vCPUs (AMD EPYC)."]}